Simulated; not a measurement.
{"formula": "Ba4RhSb", "space_group": "C2/c", "property": "relaxed structure and formation energy", "method": {"name": "r²SCAN", "program": "dft", "known_error": "On alloys and other crystals with few anions or none in our tests, it missed measured formation enthalpies by 0.05 eV per atom and volumes by 1.5% on average. Its competing phases and elements may have used any of our builds. Put on one zero, their energies agreed within 0.13 meV per atom in nine of ten, but about one magnetic run in fifty ended in another state."}, "notes": ["A learned potential took the relaxation's first steps, and DFT finished it. No distortion of lower symmetry was looked for, except any that an order of spins or orbitals brings, so the crystal may be unstable against one.", "The values with spin–orbit coupling rest on a further run, with no atom moved and the spins started along c. All the others leave it out.", "The hull is built from a list of measured and predicted phases of these elements, in the same method. Most of those were relaxed by a learned potential and then loosely by DFT, which in a few left the potential's cell as it was.", "In our tests the cohesive energies of 22 transition metals missed by 0.4 eV per atom on average, and a compound carries its elements' errors in proportion.", "The states at the Fermi level are averaged over about 0.1 eV.", "A label such as Ba1 counts that element's sites, in the structure's order.", "The formation energy is relative to bcc Ba, fcc Rh and rhombohedral Sb.", "Our list of phases has no other structure of this formula, so none was compared."], "caution": "Some of these results are doubtful; see the notes after them.", "values": {"formation_energy_eV_per_atom": -0.605, "energy_above_hull_meV_per_atom": 99, "cohesive_energy_eV_per_atom": 3.29, "band_gap_eV": 0.0, "states_at_fermi_level_per_eV_per_atom": 0.63, "unenhanced_sommerfeld_coefficient_mJ_per_K2_per_mol_of_atoms": 1.49, "density_g_per_cm3": 5.12, "volume_Å3_per_atom": 41.87, "magnetic_order": "ferromagnetic", "kind_of_order_is_decided_in_this_method": false, "net_moment_μB_per_formula_unit": 0.33, "formation_energy_with_spin_orbit_eV_per_atom": -0.605, "band_gap_with_spin_orbit_eV": 0.0, "states_at_fermi_level_with_spin_orbit_per_eV_per_atom": 0.64, "dimensions_of_bonding": 3, "is_polar": false, "nearest_neighbours_Å": {"Ba–Rh": 3.15, "Ba–Sb": 3.52}, "neighbours": {"Ba1": "2 Rh at 3.37 and 3.47 Å, 2 Sb at 3.52 and 3.62 Å and 8 Ba at 3.74 to 4.46 Å", "Ba2": "2 Rh at 3.15 and 3.16 Å (75° apart), 2 Sb at 3.59 and 3.65 Å and 8 Ba at 3.74 to 4.46 Å", "Rh": "8 Ba at 3.15 to 3.47 Å", "Sb": "8 Ba at 3.52 to 3.65 Å"}, "shortest_distances_of_other_pairs_Å": {"Rh–Rh": 3.82}, "lowest_mixture_of_other_formulas": [{"formula": "Ba5RhSb2", "space_group": "Pbam", "share_of_atoms": 0.667, "formation_energy_eV_per_atom": -0.945, "structure_is_by_analogy": true}, {"formula": "Ba3Rh", "space_group": "C2/m", "share_of_atoms": 0.333, "formation_energy_eV_per_atom": -0.224, "structure_is_by_analogy": true}], "energy_above_that_mixture_meV_per_atom": 99}, "structure": {"cell": {"a": 10.412, "b": 15.218, "c": 7.646, "beta": 123.95}, "sites": [["Ba", "8f", 0.1148, 0.1744, 0.0846], ["Ba", "8f", 0.2256, 0.4459, 0.2941], ["Rh", "4e", 0, 0.9966, 0.25], ["Sb", "4e", 0, 0.6331, 0.25]], "relaxed_in": "r²SCAN", "before_relaxation": {"source": "a calculated one from the Alexandria database", "space_group": "C2/c", "cell": {"a": 10.509, "b": 15.117, "c": 7.641, "beta": 123.04}, "sites": [["Ba", "8f", 0.1156, 0.1713, 0.0827], ["Ba", "8f", 0.2174, 0.4402, 0.2925], ["Rh", "4e", 0, 0.9972, 0.25], ["Sb", "4e", 0, 0.6326, 0.25]]}}, "notes_on_the_results": {"notes": ["The magnetic order is undecided, since no order with opposed spins was tried. DFT often gives a metal weak moments that the real one lacks, so this one's may not be real."]}, "run_times": {"relaxation_and_ground_state": ["The learned potential PET-MAD, first guess at the structure, which DFT may not use (12 atoms): 10 s on 4 vCPUs (Intel Xeon).", "r²SCAN single point, 2 runs (12 atoms): 10 s (60 k-points, light settings) and 18 s (3×3×3 k-mesh, spin-polarised) on 4 vCPUs (AMD EPYC).", "r²SCAN single point, 2 runs (12 atoms, 60 k-points, spin-polarised, light settings): 10 to 15 s each on 16 vCPUs (AMD EPYC).", "r²SCAN relaxation, 4 runs (12 atoms): from 22 s (192 k-points, 3 steps) to 64 s (192 k-points, spin-polarised, 3 steps) on 16 vCPUs, summing to 3.0 min.", "r²SCAN single point with band energies (12 atoms, 192 k-points, bands at 164 k-points, spin-polarised): 70 s on 16 vCPUs (AMD EPYC).", "r²SCAN single point with density of states (12 atoms, 40 k-points, 320-point k-mesh for the density of states, spin-polarised): 31 s on 16 vCPUs (AMD EPYC).", "r²SCAN+SOC single point with density of states (12 atoms, 40 k-points, 320-point k-mesh for the density of states): 2.5 min on 16 vCPUs (AMD EPYC).", "Together these used 2.1 vCPU-hours."]}}